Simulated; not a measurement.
{"formula": "Sc2RuSn2", "space_group": "C2/m", "property": "relaxed structure and formation energy", "method": {"name": "r²SCAN", "program": "dft", "known_error": "On alloys and other crystals with few anions or none in our tests, it missed measured formation enthalpies by 0.05 eV per atom and volumes by 1.5% on average. Its competing phases and elements may have used any of our builds. Put on one zero, their energies agreed within 0.13 meV per atom in nine of ten, but about one magnetic run in fifty ended in another state."}, "notes": ["DFT took every step of the relaxation. No distortion of lower symmetry was looked for, except any that an order of spins or orbitals brings, so the crystal may be unstable against one.", "The values with spin–orbit coupling rest on a further run, with no atom moved. All the others leave it out.", "The hull is built from a list of measured and predicted phases of these elements, in the same method. Most of those were relaxed by a learned potential and then loosely by DFT, which in a few left the potential's cell as it was.", "In our tests the cohesive energies of 22 transition metals missed by 0.4 eV per atom on average, and a compound carries its elements' errors in proportion.", "The states at the Fermi level are averaged over about 0.1 eV.", "A label such as Sc1 counts that element's sites, in the structure's order.", "The formation energy is relative to hcp Sc (ferromagnetic in r²SCAN, unlike the real metal; the moments lower that metal by about 40 meV per Sc atom), hcp Ru and grey Sn.", "r²SCAN puts grey tin, the reference for Sn, about 0.1 eV per atom too far below white tin, the metal (against the real difference in Mehl et al., arXiv:2010.07168). So a metal's formation energy can be about 0.1 eV too high for each Sn atom, as our fit to measured intermetallics also finds, with a wide scatter. That changes its energy above the hull only where elemental Sn is a competing phase."], "caution": "Some of these results are doubtful; see the notes after them.", "values": {"formation_energy_eV_per_atom": -0.576, "energy_above_hull_meV_per_atom": 96, "cohesive_energy_eV_per_atom": 4.75, "band_gap_eV": 0.0, "states_at_fermi_level_per_eV_per_atom": 0.45, "unenhanced_sommerfeld_coefficient_mJ_per_K2_per_mol_of_atoms": 1.06, "density_g_per_cm3": 6.63, "volume_Å3_per_atom": 21.45, "magnetic_order": "none", "formation_energy_with_spin_orbit_eV_per_atom": -0.577, "band_gap_with_spin_orbit_eV": 0.0, "states_at_fermi_level_with_spin_orbit_per_eV_per_atom": 0.45, "dimensions_of_bonding": 3, "is_polar": false, "nearest_neighbours_Å": {"Ru–Sn": 2.6, "Sc–Ru": 2.83}, "neighbours": {"Sc1": "3 Ru (1 at 2.85 and 2 at 3.20 Å), 7 Sn at 3.03 to 3.37 Å and 2 Sc at 3.37 and 3.59 Å", "Sc2": "2 Ru at 2.83 Å, 6 Sn at 3.00 to 3.20 Å and 4 Sc (1 at 3.37, 1 at 3.63 and 2 at 3.71 Å)", "Ru": "4 Sn (2 at 2.60, 1 at 2.69 and 1 at 2.73 Å) and 5 Sc (2 at 2.83, 1 at 2.85 and 2 at 3.20 Å)", "Sn1": "3 Ru (2 at 2.60 and 1 at 2.73 Å), 1 Sn at 2.95 Å and 6 Sc at 3.07 to 3.37 Å [2 more Sn at 3.36 Å]", "Sn2": "1 Ru at 2.69 Å, 1 Sn at 2.86 Å and 7 Sc at 3.00 to 3.20 Å"}, "lowest_mixture_of_other_formulas": [{"formula": "ScRuSn", "space_group": "I4/mmm", "share_of_atoms": 0.6, "formation_energy_eV_per_atom": -0.657, "structure_is_from": "OQMD"}, {"formula": "ScSn", "space_group": "I4_1/amd", "share_of_atoms": 0.4, "formation_energy_eV_per_atom": -0.695, "structure_is_by_analogy": true}], "energy_above_that_mixture_meV_per_atom": 96}, "structure": {"cell": {"a": 10.438, "b": 4.283, "c": 10.553, "beta": 114.61}, "sites": [["Sc", "4i", -0.0093, 0, 0.3261], ["Sc", "4i", 0.1794, 0, 0.1339], ["Ru", "4i", 0.2842, 0, 0.6793], ["Sn", "4i", 0.3453, 0, 0.4518], ["Sn", "4i", 0.4564, 0, 0.1119]], "relaxed_in": "r²SCAN", "before_relaxation": {"source": "a guess, made by putting other elements into a structure that a learned potential had relaxed, and scaling its cell", "space_group": "C2/m", "cell": {"a": 10.838, "b": 4.39, "c": 10.234, "beta": 117.53}, "sites": [["Sc", "4i", 0.0001, 0, 0.326], ["Sc", "4i", 0.1793, 0, 0.1092], ["Ru", "4i", 0.2751, 0, 0.6333], ["Sn", "4i", 0.3584, 0, 0.4287], ["Sn", "4i", 0.4762, 0, 0.1211]]}}, "notes_on_the_results": {"notes": ["The crystal's relaxation moved far from the starting structure.", "Started from a learned potential's guess instead, DFT relaxes the crystal into another form, which isn't clearly lower.", "Another structure of this formula, one built by analogy in space group C2/m too but with its atoms arranged differently, lies 27 meV per atom above the crystal.", "No lower state came from starting with parallel or opposed spins."]}, "run_times": {"relaxation_and_ground_state": ["The learned potential PET-MAD, first guess at the structure, which DFT may not use (10 atoms): 11 s on 4 vCPUs (AMD EPYC).", "r²SCAN single point, 7 runs (10 atoms): from 9 s (162 k-points, light settings) to 27 s (48 k-points, spin-polarised) on 4 vCPUs, summing to 1.7 min.", "r²SCAN single point, 18 runs: from 7 s (10 atoms, 180 k-points, spin-polarised, light settings) to 53 s (20 atoms, 96 k-points, spin-polarised, light settings) on 16 vCPUs, summing to 5.2 min.", "r²SCAN relaxation, 4 runs (10 atoms): from 6 s (100 k-points, 2 steps) to 16 s (200 k-points, 7 steps) on 16 vCPUs (AMD EPYC), summing to 50 s.", "r²SCAN single point with band energies (10 atoms, 240 k-points, bands at 283 k-points): 9 s on 16 vCPUs (AMD EPYC).", "r²SCAN single point with density of states (10 atoms, 98 k-points, 784-point k-mesh for the density of states): 24 s on 16 vCPUs (Intel Xeon).", "r²SCAN+SOC single point with density of states (10 atoms, 98 k-points, 784-point k-mesh for the density of states): 20 s on 16 vCPUs (AMD EPYC).", "Together these used 2.0 vCPU-hours."]}}